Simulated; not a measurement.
{"formula": "EuZrF7", "space_group": "P2_1", "property": "band gap", "method": {"name": "HSE06, without phonons or spin–orbit coupling", "program": "dft", "known_error": "We have no test on trivalent europium, whose empty 4f level may set the gap, and in our tests on three chalcogenides of divalent europium, whose gaps start from 4f levels, HSE06 was 1 to 1.5 eV narrower than the measured gap."}, "notes": ["The least direct gap is taken within one spin.", "HSE06 with spin–orbit coupling isn't set up here for magnets.", "Spin–orbit coupling, which is left out, splits a partly filled f shell, and may change this gap markedly.", "Coordinates of k are in the reciprocal axes of the conventional cell.", "The remaining notes are on the crystal's structure and ground state.", "r²SCAN puts Eu's filled 4f levels too high, which narrows the gap of a compound of divalent Eu or closes it, and its volume can be 5% too small. It also binds trivalent Eu too weakly, by about 0.6 eV for each Eu atom beyond its usual error, in our test against measurement.", "r²SCAN can choose the wrong magnetic order, or give one to a crystal that really has none."], "caution": "The crystal's structure or ground state is in some doubt; see the notes after the results.", "values": {"band_gap_eV": 5.11, "gap_type": "indirect, but nearly direct", "valence_top_at": "zone-boundary point k = (0.5, 0, −0.5)", "conduction_bottom_at": "Γ", "least_direct_gap_eV": 5.12, "least_direct_gap_at": "Γ", "band_gap_with_spin_orbit_eV": null}, "structure": {"cell": {"a": 6.172, "b": 5.791, "c": 8.317, "beta": 102.74}, "sites": [["Eu", "2a", 0.1531, 0, 0.1876], ["Zr", "2a", 0.3149, 0.9902, 0.7257], ["F", "2a", 0.0477, 0.3112, 0.0268], ["F", "2a", 0.0695, 0.2235, 0.7137], ["F", "2a", 0.1043, 0.7191, 0.7078], ["F", "2a", 0.2638, 0.0006, 0.4788], ["F", "2a", 0.3598, 0.9866, 0.9724], ["F", "2a", 0.4461, 0.2511, 0.2659], ["F", "2a", 0.4384, 0.7259, 0.2564]], "relaxed_in": "r²SCAN", "starting_structure": "a calculated one from the Materials Project"}, "ground_state": {"method": "r²SCAN", "program": "dft", "energy_above_hull_meV_per_atom": 23, "band_gap_eV": 0.9, "magnetic_order": "ferromagnetic", "kind_of_order_is_decided_in_this_method": false}, "notes_on_the_results": {"notes": ["Both edges belong to the majority spin.", "The remaining notes are on the crystal's structure and ground state.", "Another structure of this formula, one built by analogy in space group P2_1/c, lies 6 meV per atom below the crystal.", "Its Eu has a moment of about 6 μB, which marks it as trivalent, or nearly so. The real trivalent ion has no moment in its ground state, since its orbital moment, which is left out here, cancels its spin. r²SCAN also puts its one empty majority-spin 4f level at or just above the Fermi level, which closes any real gap or makes it far too narrow.", "The magnetic order is undecided, since the lowest states are too close to rank with confidence."]}, "run_times": {"this_property": ["HSE06 single point with band energies (18 atoms, 24 k-points, bands at 5 k-points, spin-polarised): 72 s on 16 vCPUs (Intel Xeon)."]}}